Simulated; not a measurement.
{"formula": "MnO(PO4)", "space_group": "C2/c", "property": "magnetic ordering temperature, exchange couplings and magnons", "method": {"name": "r²SCAN+U (U = 1.7 eV on Mn) fit to collinear orders' energies, with a classical Monte Carlo", "program": "The DFT code and UppASD 6.0.2", "known_error": "On oxides and fluorides with a U it was mostly too low, and came within a quarter of the measured ordering temperature for 7 of 9 in our first test but only 1 of 11 in a second, where it gave 0.1 to 2 times the measured one, and it was far too high for a ferromagnetic iodide."}, "notes": ["The couplings are from the energies of collinear orders, with the relaxed crystal held. 21 runs were made, in cells of up to 28 atoms. The k-meshes have 60 to 128 points. The order's distortion, which is averaged out of the structure, is left out of these runs too. It lowers the calculated order, so the model can understate that order's stability and its ordering temperature.", "The Curie–Weiss temperature is much rougher than an ordering temperature, and can have the wrong sign where couplings compete.", "With the same couplings, quantum spins S would have mean-field and Curie–Weiss temperatures (S + 1)/S times as large as these classical ones.", "With a U the couplings and magnons may still be too strong. Classical spins order too low, which can hide that in the temperature.", "The remaining notes are on the crystal's structure and ground state.", "A non-collinear magnetic order, of which none was calculated, may be lower.", "In our tests on oxides, the gap in r²SCAN with a U missed measured ones by 0.5 eV on average, and was about as often too wide as too narrow.", "r²SCAN+U can choose the wrong magnetic order, or give one to a crystal that really has none."], "caution": "Some of these results are doubtful; see the notes after them.", "values": {"neel_temperature_K": null}, "structure": {"cell": {"a": 7.088, "b": 7.048, "c": 7.063, "beta": 119.26}, "sites": [["Mn", "4c", 0.25, 0.25, 0], ["P", "4e", 0, 0.1249, 0.25], ["O", "4e", 0, 0.6621, 0.25], ["O", "8f", 0.1052, 0.2627, 0.1598], ["O", "8f", 0.1717, 0.0041, 0.4333]], "relaxed_in": "r²SCAN+U (U = 1.7 eV on Mn)", "starting_structure": "a calculated one from the Open Quantum Materials Database"}, "ground_state": {"method": "r²SCAN+U", "program": "dft", "energy_above_hull_meV_per_atom": 165, "magnetic_order": "antiferromagnetic"}, "notes_on_the_results": {"notes": ["The fit is too poor for any of the figures below to be given as a value. Such a misfit comes from couplings of more than two spins, from orbitals that are filled differently in different orders, or from longer couplings than could be fitted.", "They are fitted to E = −Σ J e·e over pairs of unit vectors, so a positive J favours parallel spins. There are 7 couplings, out to 7.1 Å, which take in those of longer bonds. Of the couplings, 6 are too small to tell from none, and taken as none. The fit misses the energies by 92 meV per spin, where those energies span 460 meV per spin. The spins are Mn 2.2 μB, by the orders' net moments.", "The chief couplings in meV, each with the first atom's number of such neighbours: Mn–Mn +110.8 (2 at 3.58 Å).", "All of one atom's couplings add up to: Mn +222 meV.", "In the model this order is stable against every small turn, so no spiral, canting or other order lies lower.", "In a classical Monte Carlo (UppASD) it orders at 22 K, against 857 K in mean field. Its couplings of over a twentieth of the strongest join the spins only into chains. The Monte Carlo's figure then rests on what little holds the order together, and on the shape of the sample that was simulated, so it isn't given as a value. Whether and where the real crystal orders would also depend on quantum fluctuations and on the anisotropy, which is left out. The Curie–Weiss temperature is +857 K for these classical spins.", "Magnons, by UppASD's linear spin-wave theory without anisotropy: their band is 407 meV wide, and a softer mode lies below the long waves, so no speed is given for them.", "The remaining notes are on the crystal's structure and ground state.", "In its magnetic order, a distortion shifts atoms by up to 0.01 Å, which is averaged out in the structure that is given."]}, "run_times": {"this_property": ["r²SCAN+U single point, 19 runs (spin-polarised): from 12 s (14 atoms, 128 k-points) to 27 s (28 atoms, 64 k-points) on 16 vCPUs (AMD EPYC), summing to 5.6 min.", "r²SCAN+U single point (14 atoms, 128 k-points, spin-polarised): 22 s on 4 vCPUs (AMD EPYC).", "UppASD, classical Heisenberg Monte Carlo temperature scan with the model's ground state and spin waves (4 spins and 4 couplings per cell, supercells of some thousands of spins): 17 s on 16 vCPUs (Intel Xeon).", "Together these used 96 vCPU-minutes."]}}